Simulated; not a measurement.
{"formula": "Ca5Sn2Bi2", "space_group": "Cmce", "property": "Mössbauer parameters", "of": {"nucleus": "119Sn"}, "method": {"name": "r²SCAN+rVV10", "program": "dft", "known_error": "In our tests its isomer shifts missed 27 measured ones by 0.12 mm/s on average, and its splittings were typically a quarter off, and too large for tin(II)."}, "notes": ["The parameters are for atoms at rest. Velocities are for the γ ray of 23.87 keV. The splitting has the sign of eQVzz, for the excited level's tabulated quadrupole moment Q of −132 mb (Stone, IAEA, INDC(NDS)-0833, 2021).", "The hyperfine field rests on the calculated magnetic order, leaves out its orbital and dipolar parts, and isn't given as a value. At Sb in Pd₂MnSb it was 15% too large (Phys. Rev. C 13, OSTI 7362589).", "The isomer shift is against CaSnO₃ or SnO₂, from the density at the nucleus by a straight line that is fitted to the measured shifts of 27 sites. How well it ranks similar crystals hasn't been tested.", "Spin–orbit coupling is left out, which can move the gradients at and beside Sn and Bi. In our tests it moved some heavy elements' by next to nothing, and Bi's in Bi₂Se₃ by over half.", "The gradients are those of the magnetic state, whose order, uneven filling of the orbitals or slight distortion can give a site a gradient or an asymmetry that the structure's symmetry forbids.", "Where the asymmetry is near 1, the signs and Vzz's axis say little."], "caution": "The crystal's structure or ground state is in some doubt; see the notes after the results.", "values": {"sites": {"Sn": {"isomer_shift_mm_per_s": 2.0, "quadrupole_splitting_mm_per_s": -0.61, "Vzz_1e21_V_per_m2": 6.47, "asymmetry": 0.91, "Vzz_axis": "towards a neighbouring Sn", "contact_hyperfine_field_T": null}}}, "structure": {"cell": {"a": 16.302, "b": 8.366, "c": 8.305}, "sites": [["Ca", "4a", 0, 0, 0], ["Ca", "16g", 0.1409, 0.1727, 0.3295], ["Sn", "8f", 0, 0.1194, 0.6203], ["Bi", "8d", 0.2009, 0, 0]], "relaxed_in": "r²SCAN+rVV10", "starting_structure": "a calculated one from the Alexandria database"}, "ground_state": {"method": "r²SCAN+rVV10", "program": "dft", "energy_above_hull_meV_per_atom": 47, "magnetic_order": "ferromagnetic", "kind_of_order_is_decided_in_this_method": false}, "notes_on_the_results": {"notes": ["At Sn the calculation gives a contact hyperfine field of −6.3 T, counted as positive along the crystal's net spin moment.", "By Löwdin's projections, Sn's valence shell holds 1.46 s and 3.28 p electrons, of which the p orbital along the axis of Vzz holds 0.94 electrons, and the two across it 1.17 each on average. These counts move charge from anions to cations, so they compare only between sites with like neighbours, and to about 0.03 electron. In our tests such counts followed large changes of a gradient, but not always those of about 10%. In a few test crystals an s electron was worth about +3.6 mm/s of shift, and a p electron −0.4.", "The remaining notes are on the crystal's structure and ground state.", "The magnetic order is undecided, since the lowest states are too close to rank with confidence. DFT often gives a metal weak moments that the real one lacks, so this one's may not be real.", "The moments vanish in a run with spin–orbit coupling, so the magnetic order that is given may exist only without it."]}, "run_times": {"this_property": ["r²SCAN+rVV10 single point with electric field gradients, 2 runs (18 atoms, spin-polarised): 59 s (144 k-points) and 2.4 min (320 k-points) on 16 vCPUs (Intel Xeon).", "r²SCAN+rVV10 single point (18 atoms, 144 k-points, spin-polarised): 44 s on 16 vCPUs (AMD EPYC).", "Together these used 66 vCPU-minutes."]}}